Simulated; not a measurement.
{"formula": "Y2O3", "space_group": "Ia-3", "property": "point defect", "of": {"defect": "Si on Y's site", "site": ["Y", "24d", 0.2826, 0, 0.25]}, "method": {"name": "r²SCAN supercell at one k-point, searched from several starting structures in PBEsol, corrected for its size, and set against HSE06's band edges, with the energies of the states that are stable or nearly so from a larger supercell of 160 atoms", "program": "VASP 6.6.1, with our DFT code for the band edges and the permittivity, and pydefect 0.10.1 for the correction", "known_error": "This sort of defect wasn't checked systematically, but donors' levels deeper than 0.1 eV were 0.4 eV from measured ones on average, and anion vacancies' 0.6 eV; formation energies were 0.5 eV off for Schottky and Frenkel pairs, nearly all in halides, and a like calculation of neutral oxygen vacancies was 0.8 eV off; those tests had no larger supercell."}, "notes": ["Only the nearest neighbours are listed, so longer bonds may be left out. An element's sites are numbered in the order in which the structure lists them. HSE06 often makes so wide a gap too narrow, by a few tenths of an eV or, in the widest, by over 2 eV, so levels may lie further from one edge or both than is given, and one just inside the true gap may be missed. The edges' error also passes into the formation energies of charged states, and of those with a shallow or localised carrier.", "The remaining notes are on the crystal's structure and ground state.", "The gap in r²SCAN is typically 20 to 30% too narrow, by our tests."], "caution": "Some of these results are doubtful; see the notes after them.", "structure": {"cell": {"a": 10.61}, "sites": [["Y", "8a", 0, 0, 0], ["Y", "24d", 0.2826, 0, 0.25], ["O", "48e", 0.0983, 0.1408, 0.6299]], "relaxed_in": "r²SCAN", "starting_structure": "a measured one from the Crystallography Open Database"}, "values": {"host_band_gap_eV": 5.65, "stable_charges": null, "transition_levels": [{"charges": "+1/0", "above_valence_band_eV": null, "below_conduction_band_eV": null}], "formation_energy_with_fermi_level_at_valence_band_top_eV": {"+1": -1.46, "0": null}, "formation_energy_with_fermi_level_in_mid_gap_eV": 1.37, "growth_for_these_energies": {"favours_the_defect": "most", "chemical_potentials_from_elements_at_0_K_eV": {"Si": 0.0, "Y": -2.26}, "in_equilibrium_with": ["elemental Si", "solid Y₂SiO₅ from the Materials Project"]}, "unpaired_electrons": {"+1": 0, "0": 1}}, "ground_state": {"method": "r²SCAN", "program": "our DFT code", "energy_above_hull_meV_per_atom": 0, "magnetic_order": "none"}, "notes_on_the_results": {"notes": ["Charges from +1 to −3 were calculated, in a supercell of 80 atoms whose images lie 10.6 Å apart. There, at one mean-value k-point, away from Γ, VASP relaxed 35 defect structures with PBEsol, and then, with r²SCAN, the best at each charge that the defect held. A relaxation stops, often at its first step in the second functional, once it is predicted to gain under 4 meV more in the first or 8 meV in the second, and that gain is counted. One that runs out of steps may have up to 50 meV left. The size correction (after Kumagai and Oba) uses a static permittivity of 12.8. Each of two sites of Y had its own search through the charges. The numbers here are for the site Y2, on which the defect costs least in r²SCAN, to within 0.05 eV, at a charge of 0.", "Aligned by the mean electrostatic potential, HSE06's valence-band top lies 0.74 eV below r²SCAN's, and its conduction-band bottom 0.24 eV above r²SCAN's, whose gap is 4.67 eV with the supercell's settings. Unless it is said below, a deep level stays put while those edges move, so its depth changes by that edge's shift.", "With r²SCAN, VASP also relaxed the states that are stable or nearly so in a larger supercell, of 160 atoms whose images lie 15.0 Å apart, and corrected them likewise. That changed their energies by −0.03 eV at +1, −0.04 eV at 0, −0.05 eV at 0 with the electron trapped, +0.02 eV at −1, +0.03 eV at −2 and +0.04 eV at −3. The results include those changes, while the structures, the relaxation that follows a capture and any other state's energy are the first cell's. Counting from the valence-band top, the first cell alone gave (+1/0) at 4.68 eV; (0/−2) unsettled at 4.98 eV. Not all of that is settled.", "At a charge of +1, it has 4 O at 1.70 Å, where Y had 6 O at 2.25 to 2.33 Å (of which 2 O are now 2.97 Å away), and lies 0.4 Å off the site, and 2 O atoms have moved 0.7 Å towards the defect's site. At a charge of −2, with one unpaired electron and 43% of the atoms' spin on one Si, it has 2 O at 1.73 Å, where Y had 6 O at 2.25 to 2.33 Å (of which 4 O are now 2.96 to 3.56 Å away), and lies 1.1 Å off the site. At a charge of 0 the defect has the localised electron. It is shared by two Y, which close from 4.07 to 3.85 Å and hold 29% and 27% of its orbital.", "At a charge of −1 it or the atoms near it can rearrange, but the best such structure that was found misses being stable by 0.32 eV where it comes nearest: it has 2 O at 1.71 Å, where Y had 6 O at 2.25 to 2.33 Å (of which 4 O are now 2.81 to 2.99 Å away), and lies 0.6 Å off the site.", "The following capture's numbers are only for information, and aren't settled, since the energy of one of its two charges isn't. At a charge of 0 the defect can capture a hole from the valence-band top, which frees 4.65 eV. The atoms then move, by 2.4 amu^½ Å in mass-weighted distance, and give 1.02 eV to phonons, so the emission peaks at 3.63 eV. Of that relaxation, 0.30 eV is the correction for the cell's size, mostly for the ions' polarisation beyond it. The motion and its forces are only those within the cell. By the forces that set off that motion, the phonons' mean energy is 52 meV, and so the Huang–Rhys factor is 19. That makes the band 0.54 eV wide at half its height in the cold, and 0.62 eV at 300 K. The two states' parabolas cross 3.2 eV up, which is the classical barrier to capture without light. Any error in HSE06's gap passes into these energies.", "The levels on the other site are only for information, and are from r²SCAN's energies in the first supercell, counted from HSE06's valence-band top. On Y1 it costs 0.89 eV more in mid-gap, and has (+1/−1) at 4.45 eV.", "At a charge of 0 the electron is loosely trapped. In our tests such ones came out up to 1.1 eV deeper than in HSE06, so that charge's energy and levels aren't settled. At a charge of −2, but for the move of the conduction-band bottom to HSE06's, electrons are bound hardly more deeply than in the perfect crystal, if at all, and may lie on the host. So that charge isn't counted. The closed shell at a charge of −1 came out unstable beside a stable open one, from whose structure it wasn't started. So a lower form or spin of it may have been missed, and its energy and levels aren't settled. Whether a charge more negative than 0 is stable isn't known, since that turns on an energy that this method can't give.", "These numbers aren't settled, and are only for information. The charges that came out stable are +1, 0 and −2. With the Fermi level at the valence-band top, the formation energy came out at 3.19 eV at a charge of 0, 8.54 eV at −1, 13.24 eV at −2 and 18.93 eV at −3. A localised carrier's energy is from an orbital of the distorted cell without it, and moves with its band edge from r²SCAN to HSE06. Counted from the valence-band top, the runs put the level (+1/0) at 4.65 eV and the level (0/−2) at 5.02 eV.", "O₂ is taken as no richer than at 1000 K and 1 bar, and all else is at 0 K. With the Fermi level less than 1.46 eV above the valence-band top its energy is below zero, so it would form until it had pushed the Fermi level back.", "No functional gave this defect settled charges or levels, so there are none to compare.", "Across a series of dopants on Y's site in this crystal, r²SCAN, HSE06 and DD-RSH-CAM mostly agree on the trend of the levels that all three give as values. Among 10 dopants, 11 pairs of those levels have the same charges and lie at least 5% of the gap apart in some functional, and all three put 9 of these pairs in the same order. That leaves out any level that one of them doesn't settle, on which they may agree less. On whether a dopant can turn positive, negative, both or neither anywhere in the gap, they agree for 6 of the 8 whose stable charges all three give.", "The remaining notes are on the crystal's structure and ground state.", "Only estimates put some other structures of this formula higher, so one may still be lower. They rest partly on a stored DFT result in ABINIT's r²SCAN, shifted by a fit to the scale of our DFT code's r²SCAN, and partly on structures that a learned potential relaxed, and DFT didn't."]}, "run_times": {"this_property": ["Our DFT code, r²SCAN single point (40 atoms, 3×3×3 k-mesh): 11 s on 4 vCPUs (Intel Xeon 6975P-C).", "Our DFT code, HSE06 single point with band energies (40 atoms, 2×2×2 k-mesh, bands at 2 k-points): 1.7 min on 16 vCPUs (AMD EPYC).", "Our DFT code, r²SCAN single point with band energies (40 atoms, 32 k-points, bands at 4 k-points): 79 s on 4 vCPUs (AMD EPYC 7R43).", "Our DFT code, r²SCAN DFPT Γ-point phonons, permittivity and Born charges with their ground state (40 atoms, 3×3×3 k-mesh, further k-points of its own for the field's response): 6 s on one H100 GPU.", "pydefect, finite-size charge corrections, 48 runs: 2 to 4 s each on 4 vCPUs, summing to 2.0 min.", "Its runs, timed or not, include those on the perfect crystal, and any on an element, but not those behind its hull of competing phases."]}}